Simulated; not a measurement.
{"formula": "Ca2Mn2O7", "space_group": "P-1", "property": "altermagnetism and spin splitting", "method": {"name": "r²SCAN+U (U = 1.7 eV on Mn)", "program": "dft", "known_error": "Its classing of a given order agreed with a second analysis for all 137 antiferromagnets in our tests, so it is as sure as the calculated order and structure."}, "notes": ["These values belong to the calculated collinear order, which may well not be the real one, and another order would have others.", "The remaining notes are on the crystal's structure and ground state.", "In our tests on oxides, the gap in r²SCAN with a U missed measured ones by 0.5 eV on average, and was about as often too wide as too narrow.", "r²SCAN+U can choose the wrong magnetic order, or give one to a crystal that really has none."], "caution": "The crystal's structure or ground state is in some doubt; see the notes after the results.", "values": {"is_altermagnet": false, "largest_spin_moment_within_a_sphere_μB": 1.64}, "structure": {"cell": {"a": 6.619, "b": 6.881, "c": 6.911, "alpha": 87.23, "beta": 63.37, "gamma": 84.01}, "sites": [["Ca", "2i", 0.2286, 0.4329, 0.23], ["Ca", "2i", 0.2464, 0.8479, 0.8325], ["Mn", "2i", 0.2284, 0.9355, 0.3568], ["Mn", "2i", 0.3034, 0.3406, 0.7352], ["O", "2i", 0.0384, 0.9121, 0.6318], ["O", "2i", 0.1463, 0.1951, 0.9372], ["O", "2i", 0.1619, 0.4459, 0.6029], ["O", "2i", 0.2447, 0.7753, 0.179], ["O", "2i", 0.3743, 0.5157, 0.8533], ["O", "2i", 0.3833, 0.1227, 0.2482], ["O", "2i", 0.4536, 0.7985, 0.4336]], "relaxed_in": "r²SCAN+U (U = 1.7 eV on Mn)", "starting_structure": "a guess, made by putting other elements into another crystal's structure, and relaxing or resizing it with learned potentials"}, "ground_state": {"method": "r²SCAN+U", "program": "dft", "energy_above_hull_meV_per_atom": 104, "magnetic_order": "antiferromagnetic", "kind_of_order_is_decided_in_this_method": false}, "notes_on_the_results": {"notes": ["In the calculated order, spins are opposed in all of the Mn1–Mn1 pairs at 2.84 Å and in none of the Mn1–Mn2 pairs at 3.28 Å. An element's sites are numbered as they come in the structure. The real crystal's pattern can be another.", "It isn't an altermagnet, since an inversion takes one spin's atoms to the other's, which makes the two spins' bands the same at every k-point. None of the orders that were searched is one.", "The remaining notes are on the crystal's structure and ground state.", "The magnetic order is undecided, since the lowest states are too close to rank with confidence.", "The gap depends on the order: in r²SCAN+U and on the same k-points, another state, with a net moment of 4.0 μB per formula unit, has a gap that is 0.38 eV narrower."]}}